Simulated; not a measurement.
{"formula": "Na2VOF5", "space_group": "P1", "property": "orbital make-up of the electronic states", "method": {"name": "r²SCAN, with Löwdin's projections of the states", "program": "our DFT code", "known_error": "In our tests on 61 crystals, our DFT code and VASP agreed within 0.05 eV on a centre and 1 point on a share nine times in ten, but another choice of orbitals often changes a share by 10 to 60% of itself, and typically moves a centre by 0.1 eV, or by 0.3 for an early metal's d and 0.7 for a metal's p."}, "notes": ["Our DFT code projects the states on free atoms' orbitals, made orthogonal by Löwdin's method, and our own script averages over energy, so counts and shares are approximate.", "A shell's centre is the mean energy of the middle 80% of its filled states, over all its element's atoms, and its marks are the means around their 10% and 90% points. Its count includes its share of the bonds, so a formally empty shell has one too.", "What a shell has below the lowest energy that is counted, as in the 2s bands of N, O and F, is left out, so its count can be short.", "Energies are from the valence-band top, and states are counted down to −12 eV. A shell may have gaps between its marks, so its centre is a mean and needn't be a level. Weight in a distant band can pull a mark far out, and the centre too.", "The shares of the highest filled and the lowest empty state are means over any states that are degenerate with them. Those within 0.3 eV can differ, since a flatter band nearby can outweigh that state.", "The rest of the states lies in shells that aren't named, such as most elements' outer s, or in no orbital, as between the atoms. Most metals' empty p shells aren't projected on, so their neighbours' counts and shares take in part of that weight.", "The remaining notes are on the crystal's structure and ground state.", "In a chromate or an alkali metal's vanadate, the gap in r²SCAN can be too wide, as four were by 15 to 23% in our tests."], "structure": {"cell": {"a": 5.455, "b": 5.549, "c": 5.69, "alpha": 104.49, "beta": 109.62, "gamma": 109.36}, "sites": [["Na", "1a", 0, 0, 0], ["Na", "1a", 0.02, 0.607, 0.432], ["V", "1a", 0.5196, 0.8109, 0.2372], ["O", "1a", 0.7391, 0.8513, 0.5312], ["F", "1a", 0.232, 0.4696, 0.161], ["F", "1a", 0.2415, 0.7682, 0.8789], ["F", "1a", 0.317, 0.9721, 0.3623], ["F", "1a", 0.6686, 0.6381, 0.0478], ["F", "1a", 0.7541, 0.1411, 0.2424]], "relaxed_in": "r²SCAN", "starting_structure": "a calculated one from the Alexandria database"}, "values": {"filled_shells": {"V 3d": {"electrons_per_atom": 2.7, "centre_eV": -3.16, "lower_mark_eV": -3.8, "upper_mark_eV": -1.4}, "O 2p": {"electrons_per_atom": 4.6, "centre_eV": -1.23, "lower_mark_eV": -3.0, "upper_mark_eV": -0.2}, "F 2p": {"electrons_per_atom": 5.6, "centre_eV": -1.82, "lower_mark_eV": -3.5, "upper_mark_eV": -0.2}}, "shares_within_0.3_eV_of_the_valence_band_top_percent": {"F 2p": 84, "O 2p": 13, "V 3d": 2, "the rest": 1}, "shares_within_0.3_eV_of_the_conduction_band_bottom_percent": {"V 3d": 79, "F 2p": 19, "the rest": 2}, "shares_of_the_highest_filled_state_percent": {"F 2p": 88, "O 2p": 9, "V 3d": 2}, "shares_of_the_lowest_empty_state_percent": {"V 3d": 79, "F 2p": 19, "the rest": 3}}, "ground_state": {"method": "r²SCAN", "program": "our DFT code", "energy_above_hull_meV_per_atom": 23, "magnetic_order": "none"}, "run_times": {"this_property": ["Our DFT code, r²SCAN single point with density of states (9 atoms, 180 k-points, 12×12×12 k-mesh for the density of states): 57 s on 16 vCPUs (Intel Xeon)."]}}